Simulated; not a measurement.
{"what": "The passage of one Ru atom through monolayer 1H-MoS₂ with Re in place of one Mo.", "series": ["Metals through monolayer 1H-MoS₂ with Re in place of one Mo (the metal changes)", "Ru through openings in monolayer 1H-MoS₂ (the opening changes)"], "method": "Plane-wave PAW DFT in our DFT code, with a smooth cutoff about 450 eV, Gaussian smearing of 0.01 eV, a dipole correction and a search for lower electronic states at each minimum and top. Structures, and every value that names no other method, are from r²SCAN+rVV10 on Γ alone, at its own lattice constant. The values of HSE06+rVV10, rev-vdW-DF2, RPBE are single points at those structures, and not their own minima or saddles. HSE06's rVV10 has our DFT code's own fitted damping. RPBE has no dispersion. Each value under energies includes the change that r²SCAN+rVV10 gave on a Γ-centred 3×3 k-mesh. The periodic cell is neutral, with one guest, and the sheet free-standing, with no substrate, metal film or field. Energies are static, with no zero-point or thermal terms, and with collinear spin and no spin–orbit coupling.", "search": "The learned potential PET-MAD-S 1.6 proposed the structures: it dropped the atom on up to ten spots of each face (or of one, where they're alike) and put it at 16 random places in the sheet, all within 2.4 Å of the defect's middle, and relaxed 14 ways through, of which 3 had their minima relaxed in DFT. The minima and tops given here were then relaxed in r²SCAN+rVV10, with every atom free and the cell fixed, the tops by a climbing elastic band. The atom was also dropped into the widest channel in r²SCAN+rVV10 itself. The path is the lowest over all those hops, which may be joined through copies by symmetry. Hops that looked far lower than the highest weren't climbed. No path was tried on which the atom stays behind in place of one of the sheet's, so a lower route may exist. The landings and the path were chosen on the coarser k-mesh. In choosing the deepest minimum, one more within 0.15 eV of the lowest was also compared on the finer one.", "lab_check": "The barriers are unchecked, as we found no measured one for a metal's passage through a known opening. Against related measurements, mostly on supported sheets or bulk crystals, r²SCAN+rVV10 missed two of our marks. Taking a top under the free atom's energy plus 0.3 eV as passable, it gave 4 of 5 reported outcomes (3 of them inferred with DFT's help), but not the only one that was blocked, Au at bilayer silica. For K on graphene it gave a binding 46% (0.46 eV) stronger, and a height just over 7% lower, than those on graphite, against marks of 25% and 7%. It met our marks on 6 bond lengths in graphene's holes (1.2% off on average; 4 are EXAFS fits of N-doped carbon powders) and on adatoms' sites and magnetism (5 of 6 right, but not Co's site).", "known_errors": "The search can miss a lower path or minimum. A second one, with other random starts and twice the effort, moved 5 of 58 random cases' barriers by over 0.1 eV: one down by 0.4 eV (53%), and four up by 8 to 14%. Another learned potential led DFT to a barrier over 0.1 eV lower in 2 of 27 (by 4 to 5%), and to such a deeper minimum in 1 of 28 (by 7% of its binding). Cells about twice as large moved 10 barriers by 0.05 eV on average (1.5% of their mean, but 45% of the smallest), and their binding energies by up to 7%, though the cases that depend most on the k-mesh weren't among them. In 4 cases VASP, on the same structures, differed by up to 0.02 eV in the barrier (at most 8%) and up to 0.13 eV in the binding energy (29% of that one).", "definitions": "A minimum counts if the guest has pulled none of the sheet's atoms from its place and lies within 3.2 Å of the defect's axis, or else only where no other was found. A landing is the lowest such one that an atom dropped from that side relaxed into, which can lie within the sheet, or at which the proposed paths stopped at over 2.1 Å from the middle on that side, if the way from there has the same top. A barrier is the path's top over that landing, so it leaves out the energy to get away again afterwards. The binding energy is the free atom's and the empty sheet's, less that of the deepest minimum that counts, which needn't lie on the path. A height is over the sheet's middle plane, as that lies about the atom. The solid metal is hcp Ru.", "empty_sheet": {"cell": "Mo26S54Re1", "unstrained_lattice_constant_A": 3.172, "faces_are_alike": true, "widest_straight_channel_radius_to_the_nuclei_A": 1.83, "cell_moment_muB": {"r²SCAN+rVV10": 1.0, "HSE06+rVV10": 1.0, "rev-vdW-DF2": 1.0, "RPBE": 1.0}, "about_the_moments": "On the finer k-mesh r²SCAN+rVV10 gives the cell 0.78 μB, so these moments, and the splitting of any levels, come partly from the coarser one.", "highest_filled_and_lowest_empty_level_from_the_upper_vacuum_eV": {"r²SCAN+rVV10": [-4.59, -4.41], "HSE06+rVV10": [-4.72, -4.29]}, "about": "This is the lowest form that was found from starts near the plain cut. One whose atoms have hopped to other sites could be lower.", "largest_move_as_the_opening_relaxed_A": 0.03}, "free_atom_moment_muB": {"r²SCAN+rVV10": 4.0, "HSE06+rVV10": 4.0, "rev-vdW-DF2": 4.0, "RPBE": 4.0}, "energies": {"barrier_from_above_eV": {"r²SCAN+rVV10": 3.08, "HSE06+rVV10": 2.69, "rev-vdW-DF2": 3.02, "RPBE": 3.42}, "binding_energy_eV": {"r²SCAN+rVV10": 3.57, "HSE06+rVV10": 3.06, "rev-vdW-DF2": 4.11, "RPBE": 3.15}, "top_over_the_free_atom_eV": {"r²SCAN+rVV10": -0.49, "HSE06+rVV10": -0.37, "rev-vdW-DF2": -1.09, "RPBE": 0.27}, "deepest_minimum_over_the_solid_metal_eV": {"r²SCAN+rVV10": 3.1}, "top_over_the_solid_metal_eV": {"r²SCAN+rVV10": 6.18}, "deepest_minimum_over_an_adatom_on_the_perfect_sheet_eV": {"r²SCAN+rVV10": -0.72, "HSE06+rVV10": -0.57, "rev-vdW-DF2": -0.91, "RPBE": -0.89}, "top_over_an_adatom_on_the_perfect_sheet_eV": {"r²SCAN+rVV10": 2.36, "HSE06+rVV10": 2.12, "rev-vdW-DF2": 2.1, "RPBE": 2.53}}, "agreement": {"barrier_from_above": "The 4 functionals span 0.73 eV (24% of r²SCAN+rVV10's value), and agree on the sign.", "binding_energy": "The 4 functionals span 1.05 eV (29% of r²SCAN+rVV10's value), and agree on the sign.", "top_over_the_free_atom": "The 4 functionals span 1.36 eV (278% of r²SCAN+rVV10's value), and differ in sign."}, "rates": {"about": "log₁₀ of the passages a second of an atom at the upper landing, by Arrhenius's law with an assumed, and not calculated, attempt frequency of 10¹³ per second. It leaves out getting away on the far side, and the atom's leaving by easier ways.", "at_100_C": {"r²SCAN+rVV10": -28.6, "HSE06+rVV10": -23.3, "rev-vdW-DF2": -27.8, "RPBE": -33.2, "spread_in_decades": 9.9}, "at_400_C": {"r²SCAN+rVV10": -10.1, "HSE06+rVV10": -7.1, "rev-vdW-DF2": -9.6, "RPBE": -12.6, "spread_in_decades": 5.5}}, "landing_from_above": {"height_A": 2.64, "nearest_neighbours_A": {"S": [2.17, 2.21, 2.22], "Mo": [2.67]}, "guest_hirshfeld_moment_muB": 0.69, "guest_bader_charge_e": 0.36, "largest_move_of_a_sheet_atom_A": 0.2, "cell_moment_muB": {"r²SCAN+rVV10": 1.0, "HSE06+rVV10": 1.0, "rev-vdW-DF2": 1.0, "RPBE": 1.0}, "highest_filled_and_lowest_empty_level_from_the_upper_vacuum_eV": {"r²SCAN+rVV10": [-5.04, -4.61], "HSE06+rVV10": [-5.26, -4.24]}}, "top_of_the_path": {"height_A": 0.18, "nearest_neighbours_A": {"S": [2.24, 2.31, 2.36, 2.55], "Re": [2.29], "Mo": [2.64, 2.65, 3.17]}, "guest_hirshfeld_moment_muB": 0.1, "guest_bader_charge_e": 0.31, "sheet_bonds_opened": ["Mo–Re from 3.18 to 4.81 Å", "Re–S from 2.38 to 4.11 Å", "Re–S from 2.38 to 3.48 Å", "Mo–Re from 3.18 to 4.30 Å", "Mo–Re from 3.18 to 3.93 Å", "Re–S from 2.38 to 3.10 Å"], "sheet_bonds_made": ["Re–S from 3.99 to 2.51 Å"], "largest_move_of_a_sheet_atom_A": 1.45, "cell_moment_muB": {"r²SCAN+rVV10": 1.0, "HSE06+rVV10": 1.0, "rev-vdW-DF2": 1.0, "RPBE": 1.0}, "highest_filled_and_lowest_empty_level_from_the_upper_vacuum_eV": {"r²SCAN+rVV10": [-5.47, -5.09], "HSE06+rVV10": [-5.83, -4.97]}, "energy_of_bending_the_sheet_alone_eV": 7.13}, "path": {"about": "From above to below, in r²SCAN+rVV10, without the finer mesh. Energies count from the landing from above, and the images' include the smearing's entropy.", "steps": [{"minimum_eV": 0.0, "height_A": 2.64, "nearest_neighbours_A": {"S": [2.17, 2.21, 2.22], "Mo": [2.67]}}, {"hop": "climbed", "top_eV": 1.09, "images_height_A": [2.64, 2.66, 2.69, 2.62, 2.31], "images_eV": [0.0, 0.14, 0.78, 1.09, 0.74], "images_cell_moment_muB": [1.0, 1.0, 1.0, 1.0, 1.0]}, {"minimum_eV": 0.74, "height_A": 2.31, "nearest_neighbours_A": {"S": [2.15, 2.15, 2.19], "Re": [2.93], "Mo": [2.94, 2.94]}}, {"hop": "climbed", "top_eV": 1.39, "images_height_A": [2.31, 2.66, 3.03, 2.98, 2.66, 2.66], "images_eV": [0.74, 1.05, 1.39, 1.17, 0.06, 0.03], "images_cell_moment_muB": [1.0, 1.0, 1.0, 1.0, 1.0, 1.0]}, {"minimum_eV": 0.03, "height_A": 2.66, "nearest_neighbours_A": {"S": [2.17, 2.17, 2.22], "Re": [2.71]}}, {"hop": "not climbed, as it looked far lower than the highest"}, {"minimum_eV": 0.64, "height_A": 1.36, "nearest_neighbours_A": {"Re": [2.18], "S": [2.23, 2.23, 2.68], "Mo": [2.79, 2.79]}}, {"hop": "climbed", "top_eV": 3.01, "images_height_A": [1.36, 1.8, 1.24, 0.57, 0.18, 0.0], "images_eV": [0.64, 0.56, 1.56, 1.5, 3.01, 2.19], "images_cell_moment_muB": [1.0, 1.0, 1.0, 1.0, 1.0, 1.0], "its_dips_relaxed": [{"minimum_eV": 0.52, "height_A": 1.73, "nearest_neighbours_A": {"S": [2.2, 2.2, 2.21], "Re": [2.25]}}, {"minimum_eV": 1.29, "height_A": 0.6, "nearest_neighbours_A": {"Re": [2.21], "S": [2.32, 2.34, 2.34, 2.35], "Mo": [2.91, 2.91]}}]}, {"minimum_eV": 2.19, "height_A": 0.0, "nearest_neighbours_A": {"Re": [2.24], "S": [2.27, 2.27, 2.44, 2.44], "Mo": [2.6, 2.64, 3.16]}}, {"hop": "a copy of another by symmetry", "top_eV": 3.01, "images_height_A": [-0.0, -0.18, -0.57, -1.24, -1.8, -1.36], "images_eV": [2.19, 3.01, 1.5, 1.56, 0.56, 0.64], "images_cell_moment_muB": [1.0, 1.0, 1.0, 1.0, 1.0, 1.0], "its_dips_relaxed": [{"minimum_eV": 0.52, "height_A": -1.73, "nearest_neighbours_A": {"S": [2.2, 2.2, 2.21], "Re": [2.25]}}, {"minimum_eV": 1.29, "height_A": -0.6, "nearest_neighbours_A": {"Re": [2.21], "S": [2.32, 2.34, 2.34, 2.35], "Mo": [2.91, 2.91]}}]}, {"minimum_eV": 0.64, "height_A": -1.36, "nearest_neighbours_A": {"Re": [2.18], "S": [2.23, 2.23, 2.68], "Mo": [2.79, 2.79]}}, {"hop": "not climbed, as it looked far lower than the highest"}, {"minimum_eV": 0.03, "height_A": -2.66, "nearest_neighbours_A": {"S": [2.17, 2.17, 2.22], "Re": [2.71]}}, {"hop": "a copy of another by symmetry", "top_eV": 1.39, "images_height_A": [-2.66, -2.66, -2.98, -3.03, -2.66, -2.31], "images_eV": [0.03, 0.06, 1.17, 1.39, 1.05, 0.74], "images_cell_moment_muB": [1.0, 1.0, 1.0, 1.0, 1.0, 1.0]}, {"minimum_eV": 0.74, "height_A": -2.31, "nearest_neighbours_A": {"S": [2.15, 2.15, 2.19], "Re": [2.93], "Mo": [2.94, 2.94]}}, {"hop": "a copy of another by symmetry", "top_eV": 1.09, "images_height_A": [-2.31, -2.62, -2.69, -2.66, -2.64], "images_eV": [0.74, 1.09, 0.78, 0.14, 0.0], "images_cell_moment_muB": [1.0, 1.0, 1.0, 1.0, 1.0]}, {"minimum_eV": 0.0, "height_A": -2.64, "nearest_neighbours_A": {"S": [2.17, 2.21, 2.22], "Mo": [2.67]}}], "crosses_this_far_from_the_axis_A": 1.0, "higher_paths_tops_eV": [3.15, 3.25]}, "structures": {"about": "Cartesian positions in Å, from r²SCAN+rVV10, of the guest and of 24 of the sheet's atoms about its way.", "cell": [[14.276, 8.242, 0.0], [-14.276, 8.242, 0.0], [0.0, 0.0, 17.0]], "empty": ["Mo 3.18 0.01 0.00", "S -3.18 1.84 1.56", "S -3.18 1.84 -1.56", "Re 0.00 0.00 0.00", "S 1.57 -0.91 1.54", "S 1.57 -0.91 -1.54", "Mo -1.60 2.75 0.00", "S 0.00 1.81 1.54", "S 0.00 1.81 -1.54", "S -1.59 4.58 1.56", "S -1.59 4.58 -1.56", "Mo 1.60 2.75 0.00", "S 3.18 1.84 1.56", "S 3.18 1.84 -1.56", "S 1.59 4.58 1.56", "Mo -1.58 -2.76 0.00", "S 0.00 -3.67 1.56", "S 0.00 -3.67 -1.56", "Mo 1.58 -2.76 0.00", "S -4.76 -0.91 1.56", "S -4.76 -0.91 -1.56", "Mo -3.18 0.01 0.00", "S -1.57 -0.91 1.54", "S -1.57 -0.91 -1.54"], "landing_from_above": ["Ru -1.55 2.70 2.71", "Mo 3.18 0.00 -0.01", "S -3.29 1.79 1.69", "S -3.16 1.86 -1.51", "Re 0.04 -0.02 0.01", "S 1.59 -0.92 1.55", "S 1.58 -0.91 -1.56", "Mo -1.57 2.72 0.04", "S 0.11 1.76 1.68", "S -0.01 1.81 -1.51", "S -1.60 4.66 1.67", "S -1.59 4.53 -1.50", "Mo 1.60 2.73 0.01", "S 3.20 1.83 1.56", "S 3.18 1.83 -1.57", "S 1.59 4.57 1.57", "Mo -1.58 -2.74 0.00", "S 0.00 -3.67 1.55", "S 0.00 -3.66 -1.57", "Mo 1.59 -2.75 -0.01", "S -4.77 -0.93 1.56", "S -4.75 -0.90 -1.56", "Mo -3.18 0.00 0.02", "S -1.56 -0.89 1.55", "S -1.57 -0.88 -1.53"], "top_of_the_path": ["Ru -0.75 0.63 0.10", "Mo 3.25 -0.12 -0.20", "S -3.19 1.93 1.60", "S -3.23 1.93 -1.47", "Re 0.32 -1.22 -0.73", "S 1.59 -1.10 1.17", "S 2.13 -1.20 -2.06", "Mo -1.67 3.10 0.04", "S -0.08 2.12 1.63", "S -0.15 2.13 -1.56", "S -1.62 4.82 1.65", "S -1.66 4.81 -1.57", "Mo 1.51 2.85 -0.02", "S 3.05 1.72 1.44", "S 3.09 1.84 -1.60", "S 1.55 4.64 1.56", "Mo -1.72 -2.80 0.01", "S 0.10 -3.64 1.47", "S 0.05 -3.54 -1.63", "Mo 1.97 -3.02 -0.14", "S -4.84 -0.92 1.66", "S -4.87 -0.92 -1.49", "Mo -3.33 0.00 0.08", "S -1.72 -0.93 1.59", "S -1.86 -0.92 -1.60"]}, "run_times": ["relaxation with r²SCAN+rVV10 in our DFT code (3 atoms): 6 s on 8 vCPUs (AMD EPYC).", "starting structures, relaxed by the learned potential PET-MAD-S 1.6 (81 atoms): 41 s on 4 vCPUs (AMD EPYC).", "r²SCAN+rVV10 relaxations in our DFT code, with searches for lower electronic states, 18 runs (81 to 82 atoms): 72 to 714 s each on 16 vCPUs (AMD EPYC).", "a search for resting places and paths, by the learned potential PET-MAD-S 1.6 (82 atoms): 1,556 s on 8 vCPUs (Intel Xeon).", "r²SCAN+rVV10 climbing elastic band in our DFT code, with a search for lower electronic states at its top, 7 runs (82 atoms): 760 to 1,432 s each on 16 vCPUs (AMD EPYC).", "single points in our DFT code, with searches for lower electronic states, by r²SCAN+rVV10, rev-vdW-DF2, RPBE, 5 runs (1 to 82 atoms): 30 to 1,239 s each on 16 vCPUs (AMD EPYC, Intel Xeon Platinum 8259CL).", "HSE06+rVV10 single point in our DFT code, started from r²SCAN+rVV10's, with searches for lower electronic states, 4 runs (1 to 82 atoms): 26 to 51 s each on one H200.", "single points in our DFT code, with searches for lower electronic states, by r²SCAN+rVV10 (81 atoms): 143 s on 16 vCPUs (AMD EPYC).", "r²SCAN+rVV10 relaxation of the solid metal in our DFT code (2 atoms): 10 s on 8 vCPUs (AMD EPYC)."]}